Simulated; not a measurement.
{"material": "amorphous La₀.₇Ba₀.₃O₁.₁₆N₀.₁₃ on GaN", "family": "amorphous insulators on GaN and silicon carbide", "design": {"channel": "GaN", "host": "La", "guest": "Ba", "share": 0.3, "nitrogen": 0.1}, "what": "one cell of amorphous La₀.₇Ba₀.₃O₁.₁₆N₀.₁₃", "formula": "Ba12La28N6O45", "method": "Quenched from the melt with the learned potential PET-MAD, which also gave the vibrations, and relaxed with its cell in r²SCAN (our DFT code). The gap with vibrations is from one snapshot, so its difference from the gap at rest is noisy. A gap is at Γ. It passes over one filled level for every 20 anions, and up to as many empty ones that are spread over fewer than ten atoms. The optical permittivity is from r²SCAN in VASP.", "check_against_measurements": {"summary": "Barriers for holes were compared with 18 photoemission values from three groups, mostly of simple oxides on GaN. A change of insulator within one group's values was 0.63 eV off, against 1.03 eV for predicting no change, but among the metal oxides alone it was hardly better than predicting no change. Barriers for electrons failed the same check (1.6 eV off, no better than no change), and oxynitrides, the interface's own dipole and the other properties are unchecked.", "properties": {"barrier for holes": {"bar": "missed, with an error in a change of 0.63 eV, where 0.5 was allowed and predicting no change gives 1.03", "least_change_taken_as_resolved": "0.65 eV"}}, "failed": {"barrier for electrons": "an error in a change of 1.63 eV, against a bar of 0.50 and 1.60 for predicting no change"}}, "known_limit": "Against 12 measured cases on GaN and SiC, ten of this method's conduction edges were within about 0.8 eV, as often high as low. MgO's was about 3 eV too low, and that of an oxide of Al and Ti 1.5 eV too high. So a change in the barrier for electrons between insulators was no better than predicting none.", "caveats": ["By our own rule, a cell is partly crystallised if its cations' strongest Bragg peak is over half a perfect crystal's. Glassy ones have 0.15 to 0.4 of it, and some lie between.", "The hybrid's gaps of these glasses can miss those of real films by about 2 eV either way. Silica's is 9.9 eV against a measured 8.9 (Afanas'ev and Stesmans, 2000), and MgO's barriers on GaN are 2.3 eV for holes and 0.1 for electrons, against a measured 1.2 and 2.8 (Supardan and colleagues, 2019)."], "quench_ps": 13.8, "partly_crystallised": false, "density_g_cm3": 5.251, "optical_permittivity_zz": 4.03, "gap_ev": {"r2scan": 1.73, "hse06": 2.448, "dielectric_dependent_pbe0": 3.146, "dielectric_dependent_pbe0_with_vibrations": 3.066}, "cations": {"Ba": {"anions_around": 4.833, "median_bond_angstrom": 2.681}, "La": {"anions_around": 5.179, "median_bond_angstrom": 2.409}}, "largest_force_left_ev_angstrom": 0.041, "structure_from_learned_potential": {"lattice_angstrom": [[12.581, 0.0, 0.0], [0.0, 12.581, 0.0], [0.0, 0.0, 12.581]], "sites_fractional": [["O", 0.1247, 0.9399, 0.3428], ["La", 0.3923, 0.3067, 0.4355], ["La", 0.6014, 0.5641, 0.9399], ["La", 0.9581, 0.249, 0.1508], ["O", 0.8619, 0.2189, 0.9864], ["Ba", 0.0674, 0.4464, 0.9015], ["La", 0.2316, 0.266, 0.6698], ["La", 0.5062, 0.7642, 0.1545], ["N", 0.0978, 0.1319, 0.5376], ["La", 0.3205, 0.5914, 0.9905], ["O", 0.724, 0.5484, 0.4057], ["N", 0.0247, 0.8479, 0.6485], ["O", 0.1968, 0.4463, 0.7377], ["Ba", 0.4237, 0.0414, 0.6947], ["La", 0.1025, 0.988, 0.1479], ["O", 0.0401, 0.3783, 0.2612], ["O", 0.1884, 0.5566, 0.1116], ["O", 0.5755, 0.3283, 0.4063], ["O", 0.0666, 0.8185, 0.1067], ["La", 0.4408, 0.3226, 0.9262], ["La", 0.0882, 0.02, 0.7069], ["O", 0.4248, 0.4469, 0.5603], ["O", 0.6526, 0.8096, 0.5425], ["La", 0.3567, 0.5422, 0.7104], ["O", 0.6523, 0.5804, 0.7453], ["O", 0.9694, 0.4169, 0.4882], ["O", 0.9768, 0.6479, 0.9138], ["La", 0.6609, 0.8768, 0.9322], ["O", 0.8456, 0.1784, 0.4725], ["O", 0.2036, 0.388, 0.516], ["Ba", 0.3572, 0.9159, 0.9434], ["O", 0.3516, 0.1708, 0.5548], ["O", 0.4039, 0.9673, 0.3293], ["O", 0.6476, 0.1234, 0.2439], ["O", 0.6547, 0.7257, 0.026], ["La", 0.7213, 0.2377, 0.3494], ["La", 0.8902, 0.4863, 0.3351], ["O", 0.3119, 0.3861, 0.0212], ["O", 0.1043, 0.2903, 0.0511], ["O", 0.345, 0.9188, 0.5457], ["La", 0.5787, 0.7458, 0.6923], ["La", 0.8427, 0.61, 0.7999], ["N", 0.5864, 0.3826, 0.0217], ["N", 0.956, 0.0867, 0.2324], ["La", 0.7508, 0.7347, 0.3991], ["Ba", 0.9159, 0.2482, 0.6533], ["La", 0.9628, 0.0451, 0.4163], ["O", 0.6308, 0.8097, 0.2909], ["O", 0.254, 0.2202, 0.3304], ["La", 0.7602, 0.3613, 0.0353], ["Ba", 0.6258, 0.4684, 0.5597], ["La", 0.8948, 0.0534, 0.92], ["O", 0.4411, 0.4928, 0.8607], ["Ba", 0.2062, 0.7267, 0.2173], ["La", 0.2615, 0.0439, 0.43], ["Ba", 0.0427, 0.7788, 0.4416], ["O", 0.8639, 0.8853, 0.446], ["O", 0.3422, 0.1998, 0.8142], ["La", 0.3389, 0.5801, 0.4457], ["O", 0.3598, 0.4457, 0.3056], ["Ba", 0.5472, 0.4642, 0.2268], ["La", 0.1869, 0.1645, 0.9418], ["La", 0.0956, 0.2848, 0.4161], ["La", 0.2595, 0.7908, 0.65], ["Ba", 0.7557, 0.9685, 0.2103], ["Ba", 0.8872, 0.7171, 0.0853], ["La", 0.0783, 0.5079, 0.6042], ["O", 0.1832, 0.6469, 0.5269], ["O", 0.8154, 0.9203, 0.0234], ["O", 0.0923, 0.2153, 0.7759], ["Ba", 0.1022, 0.799, 0.8994], ["O", 0.7613, 0.7934, 0.7779], ["La", 0.4766, 0.8374, 0.4342], ["N", 0.0675, 0.0185, 0.9403], ["N", 0.4189, 0.6887, 0.5883], ["O", 0.7848, 0.5209, 0.9541], ["O", 0.5218, 0.8849, 0.8028], ["Ba", 0.4536, 0.0822, 0.1835], ["O", 0.9468, 0.4728, 0.7308], ["O", 0.9109, 0.665, 0.3058], ["O", 0.8928, 0.0476, 0.7288], ["O", 0.2512, 0.9431, 0.7614], ["La", 0.8421, 0.8916, 0.6425], ["O", 0.479, 0.5936, 0.0837], ["O", 0.2748, 0.6833, 0.8148], ["La", 0.219, 0.3884, 0.179], ["O", 0.5338, 0.9276, 0.0637], ["O", 0.7975, 0.36, 0.2218], ["O", 0.3289, 0.763, 0.0673], ["O", 0.2715, 0.0616, 0.072], ["O", 0.4013, 0.7078, 0.3251]]}, "structure_after_r2scan": {"lattice_angstrom": [[12.539, 0.119, -0.082], [0.119, 12.798, -0.236], [-0.082, -0.236, 12.502]], "sites_fractional": [["O", 0.1216, 0.9426, 0.3479], ["La", 0.3872, 0.3145, 0.4422], ["La", 0.5991, 0.5582, 0.9323], ["La", 0.9671, 0.2417, 0.147], ["O", 0.8694, 0.2205, 0.9793], ["Ba", 0.0623, 0.44, 0.9087], ["La", 0.2299, 0.2672, 0.6813], ["La", 0.5015, 0.7582, 0.1534], ["N", 0.0963, 0.1339, 0.5393], ["La", 0.317, 0.5996, 0.9791], ["O", 0.7389, 0.5617, 0.4173], ["N", 0.0237, 0.8546, 0.6457], ["O", 0.2005, 0.4529, 0.7547], ["Ba", 0.4223, 0.0448, 0.6999], ["La", 0.0998, 0.9754, 0.1506], ["O", 0.0443, 0.375, 0.2604], ["O", 0.1946, 0.5261, 0.082], ["O", 0.5722, 0.3333, 0.3996], ["O", 0.0643, 0.8051, 0.1035], ["La", 0.4411, 0.3179, 0.9344], ["La", 0.0843, 0.0243, 0.701], ["O", 0.4279, 0.4598, 0.556], ["O", 0.6543, 0.8181, 0.5396], ["La", 0.3576, 0.5447, 0.7066], ["O", 0.6449, 0.581, 0.7429], ["O", 0.9759, 0.4357, 0.4837], ["O", 0.9791, 0.6483, 0.9049], ["La", 0.6554, 0.8723, 0.9354], ["O", 0.8513, 0.1981, 0.4665], ["O", 0.1969, 0.3809, 0.5341], ["Ba", 0.3548, 0.9012, 0.9431], ["O", 0.3529, 0.1805, 0.5626], ["O", 0.4146, 0.9937, 0.3422], ["O", 0.6472, 0.13, 0.2338], ["O", 0.6458, 0.7225, 0.0187], ["La", 0.7226, 0.2452, 0.3403], ["La", 0.8943, 0.492, 0.3299], ["O", 0.3864, 0.3076, 0.1025], ["O", 0.1208, 0.2813, 0.049], ["O", 0.3374, 0.927, 0.5462], ["La", 0.5822, 0.7487, 0.6865], ["La", 0.8409, 0.6069, 0.7954], ["N", 0.6022, 0.3806, 0.9926], ["N", 0.9575, 0.0895, 0.234], ["La", 0.7528, 0.7401, 0.3938], ["Ba", 0.9154, 0.2512, 0.6611], ["La", 0.9602, 0.0482, 0.4155], ["O", 0.6241, 0.811, 0.2909], ["O", 0.2471, 0.2312, 0.3348], ["La", 0.773, 0.3677, 0.026], ["Ba", 0.6327, 0.4711, 0.5516], ["La", 0.8858, 0.0499, 0.9199], ["O", 0.4292, 0.4863, 0.8631], ["Ba", 0.191, 0.7001, 0.2075], ["La", 0.2601, 0.0534, 0.4319], ["Ba", 0.0473, 0.7837, 0.4431], ["O", 0.8649, 0.8875, 0.4425], ["O", 0.3435, 0.1952, 0.825], ["La", 0.3459, 0.5975, 0.4408], ["O", 0.3481, 0.452, 0.3147], ["Ba", 0.5243, 0.4318, 0.2038], ["La", 0.1884, 0.1439, 0.9431], ["La", 0.0843, 0.2879, 0.4223], ["La", 0.2667, 0.7982, 0.652], ["Ba", 0.7456, 0.9683, 0.2123], ["Ba", 0.881, 0.7139, 0.0783], ["La", 0.0826, 0.5125, 0.6123], ["O", 0.1887, 0.6479, 0.5363], ["O", 0.8102, 0.9192, 0.025], ["O", 0.0923, 0.2133, 0.7825], ["Ba", 0.0912, 0.8034, 0.8894], ["O", 0.7645, 0.791, 0.7734], ["La", 0.4761, 0.8533, 0.4307], ["N", 0.0554, 0.0151, 0.9502], ["N", 0.4214, 0.6992, 0.5881], ["O", 0.7898, 0.5293, 0.9535], ["O", 0.5186, 0.8855, 0.8001], ["Ba", 0.4455, 0.0925, 0.1784], ["O", 0.9441, 0.4648, 0.7295], ["O", 0.9133, 0.666, 0.2961], ["O", 0.8874, 0.0511, 0.7243], ["O", 0.2477, 0.9557, 0.7694], ["La", 0.8392, 0.8932, 0.6403], ["O", 0.4755, 0.5854, 0.0809], ["O", 0.2871, 0.6977, 0.8144], ["La", 0.2269, 0.3702, 0.1853], ["O", 0.5284, 0.9215, 0.0663], ["O", 0.8023, 0.3603, 0.2158], ["O", 0.3212, 0.7566, 0.0712], ["O", 0.2624, 0.0409, 0.0778], ["O", 0.3928, 0.7252, 0.3223]]}, "run_times": ["r²SCAN and HSE06 on the channel's crystal in our DFT code (4 atoms): 11 s on 16 vCPUs (Intel Xeon).", "melt, quench and vibrations of the glass with PET-MAD, 6 runs (91 atoms): 1,677 to 2,306 s each on 4 vCPUs (AMD EPYC).", "r²SCAN relaxation of the glass in our DFT code, 6 runs (91 atoms): 162 to 432 s each on 16 vCPUs (AMD EPYC).", "levels of the glass in our DFT code, once with HSE06 and twice with dielectric-dependent PBE0, 6 runs (91 atoms): 323 to 631 s each on 16 vCPUs (AMD EPYC, Intel Xeon).", "melt and quench of the insulator on the channel with PET-MAD, 10 runs (268 atoms): 1,029 to 1,307 s each on 16 vCPUs (AMD EPYC, Intel Xeon).", "r²SCAN relaxation of the stack in our DFT code, 10 runs (358 atoms): 549 to 4,227 s each on 16 vCPUs (AMD EPYC, Intel Xeon)."]}